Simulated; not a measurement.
{"series": "Core levels after adsorption of the radicals CH3, NH2, OH and F on TiN(111), with a full layer of O in the places of the next N, and H on one O in three", "what_changes": "the element", "about": "These values are gathered from the members' own records, and the series may have further members that aren't given here. A pair of members is compared in the methods that have both. The methods disagree on it if two put it in opposite orders, each by more than any stated margin, and it's otherwise too close to tell if one is within that margin. Signs are counted likewise. A percentage is null where the mean size is within the margin. Agreement between methods doesn't show that they're right.", "quantities": [{"quantity": "shift from the substrate's own line, of a surface atom that the species has changed, in eV", "methods_and_checks": ["Plane-wave PAW DFT in VASP 6.6.1, as the difference of total energies with and without a core hole, corrected on a surface for the hole's periodic images. Each functional takes the same structure, which r²SCAN+rVV10 in our DFT code relaxed, mostly from a learned potential's proposal. Each element's binding energies are tied to one measured line, so the functionals' agreement on their size shows little, and it's their changes between members that test them. The runs have a frozen core, and on our test molecules r²SCAN's 2p shifts of Al, Si, P and S were on average 6 to 7% larger than all-electron PySCF's, by up to 0.6 eV, and some metals' were off by as large a share or more. A small shift whose initial- and final-state parts nearly cancel can be off by a larger one. A member with unlike atoms of an element gives the sort that its note names. Unless the quantity names an element, that atom can be of another element from one member to the next, as the one that binds comes first. Outside metals each face has its own zero, its vacuum level, so a change of binding energy between faces includes that of their potentials, and spectra wouldn't show it as it stands. Members can differ in their site and coverage, and their own records have the known errors."], "members": [{"member": "NH2", "note": "2p3/2 of surface Ti bonded to 3 O, and to N of the species; its sort is unchecked against measurements", "r²SCAN": 1.15, "RPBE": 1.03, "PBEsol": 1.01}, {"member": "OH", "note": "2p3/2 of surface Ti bonded to 3 O, and to O of the species; its sort is unchecked against measurements", "r²SCAN": 1.26, "RPBE": 1.15, "PBEsol": 1.13}, {"member": "F", "note": "2p3/2 of surface Ti bonded to 3 O, and to F of the species; its sort is unchecked against measurements", "r²SCAN": 1.26, "RPBE": 1.17, "PBEsol": 1.16}], "agreement": {"margin": 0.1, "all methods": {"on_each_member's_sign": {"agree": 3, "disagree": 0}, "on_each_pair's_order": {"agree": 2, "disagree": 0, "too_close_to_tell": 1}}, "RPBE against r²SCAN": {"on_each_member's_sign": {"agree": 3, "disagree": 0}, "on_each_pair's_order": {"agree": 2, "disagree": 0, "too_close_to_tell": 1}, "mean_difference": -0.107, "mean_absolute_difference_as_percent_of_the_mean_size": 8.7, "mean_absolute_difference_in_changes_between_members_as_percent_of_their_mean_size": null}, "PBEsol against r²SCAN": {"on_each_member's_sign": {"agree": 3, "disagree": 0}, "on_each_pair's_order": {"agree": 2, "disagree": 0, "too_close_to_tell": 1}, "mean_difference": -0.123, "mean_absolute_difference_as_percent_of_the_mean_size": 10.1, "mean_absolute_difference_in_changes_between_members_as_percent_of_their_mean_size": null}}}]}